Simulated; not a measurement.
{"molecule": "CFCl3", "what": "The cross section and rate for the ionisation of trichlorofluoromethane by electrons, with its polarisability, in the gas", "formula": "CCl3F", "about": "Each species is calculated as one molecule in vacuum, in its lowest form found. Molecules are chosen to fill series, and some have never been made.", "series": ["The ions of MFCl3, in the gas", "The ions of CCl3X, in the gas", "The ions of CFX3, in the gas", "The ions of CF₄₋ₙClₙ, in the gas", "The ions of CFClₙ, in the gas"], "method": {"structure": "The lowest form found of the neutral, a singlet, from starts that the learned potential OrbMol-v2 proposed. It was relaxed in ωB97X-D3(BJ), in PySCF.", "cross_section": "The binary-encounter-Bethe (BEB) model of Kim and Rudd (Phys. Rev. A 50, 3954), a formula with no fitted constant, on the binding and kinetic energies of Hartree–Fock orbitals from PySCF 2.15.1. Those are in def2-TZVP. The level with the largest share (94%) of the orbital that ωB97X-D3(BJ)'s ion lacks is moved to ωB97M-V's vertical ionisation energy, as is any that lies above that, and the others keep Hartree–Fock's energies, which are often too deep. The rates depend strongly on those levels, so they're rougher than the peak. It's the total over all the ions that a collision gives, but leaves out excitation followed by autoionisation. Orbitals of like energies are listed together. Atoms beyond Ne have that basis uncontracted, and SBKJC core potentials, after Huo and Kim (Chem. Phys. Lett. 319, 576). Ionisation from those cores is left out.", "on_G₀W₀'s_levels": "The same sum, on ωB97X-D3(BJ)'s orbitals in that basis, with their binding energies from PySCF's G₀W₀ (density-fitted, by analytic continuation), and with no level moved. Each estimates a band of the photoelectron spectrum, without spin–orbit coupling, though beyond about 20 eV a real band often breaks up into satellites. Levels that DFT puts deeper than 40 eV only keep DFT's energies, and are marked so. A level's make-up is Löwdin's, in the free atoms' orbitals.", "dipole_and_polarisability": "ωB97M-V without its VV10 term, in PySCF, with all electrons in x2c-TZVPPall and diffuse functions. The polarisability is the electronic part alone, from the dipole in small static fields."}, "checks_against_measurements": ["On 13 measured peak cross sections of main-group molecules (etchants, CO2 and halides of Si, Ga, Ge and Sn), BEB on Hartree–Fock's levels is off by a mean of 1.54 Å² (20.6%), and it misses the limits that were set beforehand (20% in values, 50% in their differences, and 85% of those with the right sign). Its mean signed error is -9.8%, and its largest is 3.71 Å². Its differences between related molecules are 38% off, and 10 of the 11 that are clearly not zero have the right sign. On those 13, BEB on G₀W₀'s levels is off by 22.7%, and misses the limits too. On 7 more (alcohols, oxides of nitrogen and C2H2), which are too few to judge, the two are off by 12.5% and 20.6%, or 16.1% and 19.5% with a rough value for SiMe4.", "The rates, and the cross sections away from the peak, aren't checked.", "On 240 measured photoelectron bands up to 20 eV, of 50 small closed-shell molecules with no metal (matched in order), G₀W₀ is off by a mean of 0.24 eV (1.6%) and at most 1.0 eV, which passes the limit of 3% that was set beforehand. On 58 measured first bands of closed shells, many with heavy atoms, G₀W₀ is off by a mean of 0.15 eV (1.3%) and at most 0.5 eV, which passes the limit of 3% that was set beforehand. Radicals' aren't checked.", "On 16 measured polarisabilities (of hydrides, halides, three metallocenes and OsO4), ωB97M-V is off by a mean of 0.31 Å³ (3.6%), which passes the limit of 6% that was set beforehand, as do its trends. Its mean signed error is -2.2%, and its largest is 0.93 Å³. Its differences between related molecules are 11% off, and 23 of the 23 that are clearly not zero have the right sign."], "vertical_ionisation_energy_eV": {"ωB97M-V": 11.66, "PBE0-D3(BJ)": 11.33, "r²SCAN-D4": 11.07, "B2GP-PLYP-D3(BJ)": 11.57, "CCSD(T)": 11.79}, "Hartree–Fock_orbitals_[binding_eV,kinetic_eV,electrons]": [[12.6, 26.6, 2, "moved to the ionisation energy"], [13.0, 26.4, 4], [13.9, 27.4, 4], [14.3, 27.6, 2], [16.6, 43.6, 4], [20.2, 45.2, 2], [20.8, 66.2, 4], [24.4, 58.9, 2], [30.9, 16.7, 4], [34.0, 25.5, 2], [46.0, 98.3, 2], [313.6, 436.6, 2], [717.2, 1013.4, 2]], "BEB_cross_section_Å²": {"12 eV": 0.033, "15 eV": 0.837, "20 eV": 3.12, "30 eV": 6.69, "50 eV": 9.98, "70 eV": 10.9, "100 eV": 10.8, "200 eV": 8.77, "500 eV": 5.24, "1000 eV": 3.19}, "its_peak": {"eV": 81, "Å²": 11.0}, "BEB_rate_coefficient_for_Maxwellian_electrons_m³_per_s": {"kT = 2 eV": {"value": 1.1e-16, "with_the_methods'_highest_and_lowest_ionisation_energies": [1.1e-16, 1.3e-16]}, "kT = 3 eV": {"value": 1.3e-15, "with_the_methods'_highest_and_lowest_ionisation_energies": [1.3e-15, 1.4e-15]}, "kT = 5 eV": {"value": 1.1e-14, "with_the_methods'_highest_and_lowest_ionisation_energies": [1.1e-14, 1.1e-14]}, "kT = 10 eV": {"value": 6.5e-14, "with_the_methods'_highest_and_lowest_ionisation_energies": [6.5e-14, 6.7e-14]}}, "on_G₀W₀'s_levels": {"G₀W₀_levels_[binding_eV,kinetic_eV,electrons,make-up]": [[11.9, 26.9, 2, "100% Cl 3p"], [12.3, 27.8, 4, "98% Cl 3p"], [13.1, 29.3, 4, "93% Cl 3p"], [13.5, 28.9, 2, "90% Cl 3p"], [15.2, 56.8, 4, "47% F 2p, 43% Cl 3p"], [18.4, 50.4, 4, "41% F 2p, 26% Cl 3p"], [18.7, 48.9, 2, "32% Cl 3p, 30% F 2p"], [21.9, 58.4, 2, "37% F 2p, 26% Cl 3s"], [26.1, 16.9, 4, "77% Cl 3s, 21% C 2p"], [29.2, 27.3, 2, "54% Cl 3s, 24% C 2s"], [39.6, 96.8, 2, "74% F 2s"], [287.0, 436.1, 2, "100% C 1s", "DFT's"], [675.4, 1012.8, 2, "100% F 1s", "DFT's"]], "BEB_cross_section_Å²": {"12 eV": 0.0109, "15 eV": 1.15, "20 eV": 3.76, "30 eV": 7.74, "50 eV": 11.3, "70 eV": 12.2, "100 eV": 12.0, "200 eV": 9.7, "500 eV": 5.75, "1000 eV": 3.5}, "its_peak": {"eV": 78, "Å²": 12.3}, "BEB_rate_coefficient_for_Maxwellian_electrons_m³_per_s": {"kT = 2 eV": 1.5e-16, "kT = 3 eV": 1.6e-15, "kT = 5 eV": 1.3e-14, "kT = 10 eV": 7.6e-14}, "agreement": "Its first level, at 11.88 eV, is 2% above ωB97M-V's vertical ionisation energy. Its peak is 12% above that on Hartree–Fock's levels, and its rate at kT = 3 eV is 25% above theirs."}, "in_ωB97M-V": {"dipole_moment_D": 0.47, "mean_polarisability_Å³": 8.53}, "atoms_in_ωB97X-D3(BJ)_Å": "C 0.000 0.000 0.000; F 0.992 -0.715 -0.551; Cl 0.511 1.679 0.100; Cl -0.324 -0.639 1.605; Cl -1.425 -0.147 -1.018", "run_times": ["ωB97X-D3(BJ) relaxations of a neutral species, with its vibrations, and its single points in four functionals and with spin–orbit coupling, and its ions at that structure, its Hartree–Fock orbitals and its dipole in small fields, in PySCF (5 atoms): 250 s on 4 vCPUs (AMD EPYC).", "ωB97X-D3(BJ) single points of a neutral and its cation, with the neutral's Hartree–Fock orbitals and G0W0 levels, in PySCF (5 atoms): 65 s on 4 vCPUs (Intel Xeon)."]}